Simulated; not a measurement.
{"formula": "Gd3BiO4Br4", "space_group": "Amm2", "property": "magnetic ordering temperature, exchange couplings and magnons", "method": {"name": "r²SCAN+rVV10 fit to collinear orders' energies, with a classical Monte Carlo", "program": "Our DFT code and UppASD 6.0.2", "known_error": "Our tests had too few crystals with such spins to give its error."}, "notes": ["These values belong to the calculated collinear order, which may well not be the real one, and another order would have others.", "The couplings are from the energies of collinear orders, with the relaxed crystal held. 16 runs were made, in cells of up to 24 atoms. The k-meshes have 16 to 32 points.", "The model leaves out anisotropy, which can hold a collinear order against a small gain.", "The Curie–Weiss temperature is much rougher than an ordering temperature, and can have the wrong sign where couplings compete.", "A coupling's neighbours are the number of such pairs that an atom of its first site has, on average.", "With the same couplings, quantum spins S would have mean-field and Curie–Weiss temperatures (S + 1)/S times as large as these classical ones.", "The model leaves out the spins' dipolar energy, which matters where they order at a few kelvin.", "An element's sites are numbered as they come in the structure.", "The values leave out spin–orbit coupling.", "The remaining notes are on the crystal's structure and ground state.", "Without spin–orbit coupling, a wide gap in r²SCAN+rVV10 of an oxide of Bi is typically within about 10% of the measured edge of absorption.", "With spin–orbit coupling a gap in r²SCAN+rVV10 is usually too narrow, so it needn't be nearer the real one than the gap without.", "r²SCAN+rVV10 can choose the wrong magnetic order, or give one to a crystal that really has none."], "caution": "Some of these results are doubtful; see the notes after them.", "structure": {"cell": {"a": 3.884, "b": 7.8, "c": 16.206}, "sites": [["Gd", "2a", 0, 0, 0], ["Gd", "4e", 0.5, 0.248, 0.1463], ["Bi", "2a", 0, 0, 0.5003], ["O", "2b", 0.5, 0, 0.0752], ["O", "2b", 0.5, 0, 0.5728], ["O", "4d", 0, 0.2465, 0.5734], ["Br", "2a", 0, 0, 0.2436], ["Br", "2a", 0, 0, 0.7402], ["Br", "4e", 0.5, 0.2321, 0.9011]], "relaxed_in": "r²SCAN+rVV10", "starting_structure": "a calculated one, made by putting other elements into a structure from the Materials Project or the Crystallography Open Database and relaxing it with the learned potential PET-OMat"}, "values": {"neel_temperature_K": null, "mean_field_temperature_K": null, "curie_weiss_temperature_K": -16, "model_keeps_the_order": false, "magnon_bandwidth_meV": null, "mean_spins_with_what_they_induce_μB": {"Gd1": 7.0, "Gd2": 7.0}, "chief_couplings": [{"pair": "Gd1–Gd2", "distance_Å": 3.62, "neighbours": 4, "spins": "opposed", "J_meV": -0.96}, {"pair": "Gd2–Gd2", "distance_Å": 3.87, "neighbours": 1, "spins": "parallel", "J_meV": -0.46}, {"pair": "Gd2–Gd2", "distance_Å": 3.88, "neighbours": 2, "spins": "parallel", "J_meV": -0.4}, {"pair": "Gd2–Gd2", "distance_Å": 3.93, "neighbours": 1, "spins": "opposed", "J_meV": -0.31}, {"pair": "Gd2–Gd2", "distance_Å": 5.48, "neighbours": 2, "spins": "parallel", "J_meV": -0.02}, {"pair": "Gd2–Gd2", "distance_Å": 5.53, "neighbours": 2, "spins": "opposed", "J_meV": -0.05}, {"pair": "Gd1–Gd1", "distance_Å": 3.88, "neighbours": 2, "spins": "parallel", "J_meV": -0.44}]}, "ground_state": {"method": "r²SCAN+rVV10", "program": "our DFT code", "energy_above_hull_meV_per_atom": 0, "magnetic_order": "antiferromagnetic", "kind_of_order_is_decided_in_this_method": false}, "repeats": [{"of": "a fit to the energies of spin orders", "report": ["Where the record gives no value, any figure that this repeat has for it isn't a value either.", "Exchange couplings from the energies of collinear orders, by VASP with r²SCAN+rVV10, with the relaxed crystal held. 16 runs were made, in cells of up to 24 atoms. The k-meshes have 12 to 24 points.", "They are fitted to E = −Σ J e·e over pairs of unit vectors, so a positive J favours parallel spins. There are 8 couplings, out to 6.4 Å, which take in those of longer bonds. Of those, 1 is too small to tell from none, and taken as none. The fit misses the energies by 0.01 meV per spin, over a range of 2.9. The spins are Gd1 7.0 and Gd2 7.0 μB, by the orders' net moments.", "The chief couplings in meV, each with the first atom's number of such neighbours and how their spins lie: Gd1–Gd2 −0.98 (4 at 3.62 Å, opposed); Gd2–Gd2 −0.48 (1 at 3.87 Å, parallel), −0.41 (2 at 3.88 Å, parallel), −0.32 (1 at 3.93 Å, opposed), −0.01 (2 at 5.48 Å, parallel), −0.05 (2 at 5.53 Å, opposed); Gd1–Gd1 −0.45 (2 at 3.88 Å, parallel).", "All of one atom's couplings add up to: Gd1 +3.03, Gd2 +1.06 meV. In such a sum each counts as positive where it favours this order. In the model, parallel spins lie 2.9 meV per spin above this order, with the structure held. A ground state's lead needn't agree, since there parallel spins relax a structure of their own.", "Cooled in UppASD, the model ends in a spiral or canted state, 0.04 meV per spin below this order. That gain is 4.3% of the cooled state's energy. In that state the Gd1–Gd2 pairs at 3.62 Å that are opposed in this order have a mean cosine of −0.74, and the Gd2–Gd2 pairs at 3.88 Å that are parallel in this order have a mean cosine of +0.10.", "In a classical Monte Carlo (UppASD) the cooled state orders at 1.00 K, against 7.4 K in mean field. Since that state isn't the ground state's order, neither figure counts as a value. In one direction its order has next to no stiffness, since its layers are hardly coupled or since couplings cancel, and a lone layer of such spins never quite orders. So the Monte Carlo's figure is only an estimate: the temperature at which the order spreads across the finite sample that was simulated, or across one of its layers. The real temperature would depend on the anisotropy, which is left out. The Curie–Weiss temperature is −16 K for these classical spins, and would be (S + 1)/S times that for quantum spins S with the same magnons."], "run_times": {"this_calculation": ["UppASD, classical Heisenberg Monte Carlo temperature scan with the model's ground state (6 spins and 26 couplings per cell, supercells of some thousands of spins): 79 s on 16 vCPUs (AMD EPYC)."]}}], "notes_on_the_results": {"notes": ["They are fitted to E = −Σ J e·e over pairs of unit vectors, so a positive J favours parallel spins. There are 8 couplings, out to 6.4 Å, which take in those of longer bonds. Of the couplings, 1 is too small to tell from none, and taken as none. The fit misses the energies by 0.01 meV per spin, where those energies span 2.9 meV per spin.", "All of one atom's couplings add up to: Gd1 +2.97, Gd2 +1.04 meV. In such a sum each counts as positive where it favours this order. In the model, parallel spins lie 2.8 meV per spin above this order, with the structure held.", "Cooled in UppASD, the model ends in a spiral or canted state, 0.04 meV per spin below this order. That gain is 4.3% of the cooled state's energy. In that state the Gd1–Gd2 pairs at 3.62 Å that are opposed in this order have a mean cosine of −0.74, and the Gd2–Gd2 pairs at 3.88 Å that are parallel in this order have a mean cosine of +0.10.", "In a classical Monte Carlo (UppASD) the cooled state orders at 1.00 K, against 7.3 K in mean field. Since that state isn't the collinear order that was calculated, neither of its temperatures is given as a value. In one direction its order has next to no stiffness, since its layers or chains are hardly coupled or since couplings cancel, and a lone layer or chain of such spins never quite orders. So the Monte Carlo's figure is only an estimate: the temperature at which the order spreads across the finite sample that was simulated, or across one of its layers. Whether and where the real crystal orders would depend on its anisotropy and on quantum fluctuations, which are left out.", "The remaining notes are on the crystal's structure and ground state.", "The crystal's relaxation moved far from the starting structure.", "The magnetic order is undecided, since the lowest states are too close to rank with confidence.", "The gap depends on the order: in r²SCAN+rVV10 and on the same k-points, another state, with a net moment of 7.0 μB per formula unit, has a gap that is 0.08 eV narrower."]}, "run_times": {"this_property": ["Our DFT code, r²SCAN+rVV10 single point, 9 runs (24 atoms, spin-polarised): from 7 s (16 k-points) to 23 s (24 k-points) on 16 vCPUs, summing to 2.2 min.", "Our DFT code, r²SCAN+rVV10 single point, 7 runs (spin-polarised): from 28 s (12 atoms, 32 k-points) to 60 s (24 atoms, 16 k-points) on 4 vCPUs (Intel Xeon), summing to 4.5 min.", "UppASD, classical Heisenberg Monte Carlo temperature scan with the model's ground state (6 spins and 26 couplings per cell, supercells of some thousands of spins): 87 s on 16 vCPUs (AMD EPYC).", "Together these used 76 vCPU-minutes."]}}